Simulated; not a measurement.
{"formula": "Na4HgP2", "space_group": "R-3m", "property": "self-trapping of a carrier as a small polaron", "of": {"carrier": "electron"}, "method": {"name": "r²SCAN+rVV10 supercell at one k-point, searched from several distortions in PBEsol, with the carrier's self-interaction avoided by taking its energy from an orbital of the distorted, neutral cell and its forces from a run with a twentieth of it, and corrected for the cell's size", "program": "VASP 6.6.1, with our DFT code for the permittivities, and pydefect 0.10.1 for the correction", "known_error": "In 34 cases in oxides and halides, of which only three were free holes, it agreed with measurement on whether a carrier traps itself."}, "notes": ["A starting distortion around a single atom was calculated for Hg and Na, and for no other element.", "The values leave out spin–orbit coupling.", "The remaining notes are on the crystal's structure and ground state.", "Without spin–orbit coupling, a narrow gap in r²SCAN+rVV10 of a compound of Sb, Te, Hg or Tl can be too wide as well as too narrow."], "values": {"trapping_energy_eV": 0.0}, "structure": {"cell": {"a": 4.949, "c": 25.442}, "sites": [["Na", "6c", 0, 0, 0.2066], ["Na", "6c", 0, 0, 0.4019], ["Hg", "3a", 0, 0, 0], ["P", "6c", 0, 0, 0.0937]], "relaxed_in": "r²SCAN+rVV10", "starting_structure": "a measured one from the Crystallography Open Database"}, "ground_state": {"method": "r²SCAN+rVV10", "program": "our DFT code", "energy_above_hull_meV_per_atom": 0, "magnetic_order": "none"}, "notes_on_the_results": {"notes": ["The supercell has 56 atoms, and its images lie 9.9 Å apart. In that cell, at one mean-value k-point, away from Γ, VASP relaxed three starting distortions with PBEsol, in which none bound the electron, and then the likeliest of them with r²SCAN+rVV10. In r²SCAN+rVV10, at that k-point, the undistorted cell's lowest empty orbital is 52% on Hg, 32% on P and 16% on Na, counting only what lies within spheres about the atoms, which would miss much of it if it is s-like. The electron's level is the energy of the lowest empty orbital of the distorted, neutral cell.", "A localised electron is only metastable, and costs 0.05 eV more than a free one at the conduction-band bottom. So the trapping energy is given as 0, though that cost is within this method's error. Its level lies 0.20 eV below that edge, and the distortion costs 0.25 eV.", "16% of its orbital is on one Hg, with 16% on another Hg, 4.9 Å away. The first Hg's 2 bonds to P, of 2.39 Å, lengthen by 0.02 Å. Farther out, four Na at 3.34 Å move most, by 0.12 Å.", "These energies already include pydefect's correction for the cell's small size, mostly for the ions' polarisation beyond it. It lowers the electron's energy by 0.15 eV and deepens its level by 0.29 eV, but those parts depend on the supercell, and only the totals belong to the crystal. The correction uses a high-frequency permittivity of 4.3 to 7.3 by axis, and a static permittivity of 6.9 to 11.9 by axis."]}, "run_times": {"this_property": ["Our DFT code, r²SCAN single point, 2 runs (7 atoms): 5 s (50 k-points) and 8 s (256 k-points) on 4 vCPUs (AMD EPYC).", "Our DFT code, r²SCAN single point with band energies, 4 runs (7 atoms, 50 k-points): from 6 s (bands at 19 k-points) to 8 s (bands at 56 k-points) on 4 vCPUs (AMD EPYC), summing to 28 s.", "Our DFT code, r²SCAN DFPT Γ-point phonons, permittivity and Born charges with their ground state (7 atoms, 108 k-points, further k-points of its own for the field's response): 50 s on 16 vCPUs (Intel Xeon).", "pydefect, finite-size charge corrections, 2 runs: 3 to 5 s each on 4 vCPUs (AMD EPYC)."]}}